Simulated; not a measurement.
{"formula": "CeZnSbO", "space_group": "P4/nmm", "property": "relaxed structure and formation energy", "method": {"name": "r²SCAN", "program": "dft", "known_error": "On compounds other than oxides and halides in our tests, it missed measured formation enthalpies by 0.06 eV per atom and volumes by 1.6% on average."}, "notes": ["A learned potential took the relaxation's first steps, and DFT finished it. No distortion of lower symmetry was looked for, except any that an order of spins or orbitals brings, so the crystal may be unstable against one.", "The values with spin–orbit coupling rest on a further run, with no atom moved and the spins started along c. All the others leave it out.", "The hull is built from a list of measured and predicted phases of these elements, in the same method. Most of those were relaxed by a learned potential and then loosely by DFT, which in a few left the potential's cell as it was.", "The formation energy is relative to fcc Ce, hcp Zn, rhombohedral Sb and O₂ molecules.", "Our list of phases has no other structure of this formula, so none was compared.", "r²SCAN leaves the 4f electron of trivalent Ce at the Fermi level, which can make an insulator a metal. A partly filled 4f shell has several states in r²SCAN, and a calculation can end in one that is up to 0.1 eV per atom above the lowest.", "r²SCAN can give a metal moments that are too large, or that the real one lacks, and can choose the wrong order.", "The moment on Ce is the spin alone, without the orbital moment, which opposes the spin and is usually larger."], "caution": "Some of these results are doubtful; see the notes after them.", "values": {"formation_energy_eV_per_atom": -1.883, "energy_above_hull_meV_per_atom": 0, "cohesive_energy_eV_per_atom": 4.59, "band_gap_eV": 0.0, "states_at_fermi_level_per_eV_per_atom": 0.03, "unenhanced_sommerfeld_coefficient_mJ_per_K2_per_mol_of_atoms": 0.07, "density_g_per_cm3": 6.8, "volume_Å3_per_atom": 20.97, "magnetic_order": "ferromagnetic", "kind_of_order_is_decided_in_this_method": false, "net_moment_μB_per_formula_unit": 1.0, "formation_energy_with_spin_orbit_eV_per_atom": -1.88, "band_gap_with_spin_orbit_eV": 0.0, "states_at_fermi_level_with_spin_orbit_per_eV_per_atom": 0.04, "dimensions_of_bonding": 3, "is_polar": false, "nearest_neighbours_Å": {"Ce–O": 2.38, "Zn–Sb": 2.71}, "neighbours": {"Ce": "4 O at 2.38 Å, 4 Sb at 3.53 Å and 4 Ce at 3.74 Å [1 more Sb at 4.19 Å]", "Zn": "4 Sb at 2.71 Å and 4 Zn at 2.96 Å", "Sb": "4 Zn at 2.71 Å and 4 Ce at 3.53 Å [1 more Ce at 4.19 Å]", "O": "4 Ce at 2.38 Å [OCe₄ tetrahedron, angles 103 to 123°]"}, "lowest_mixture_of_other_formulas": [{"formula": "Ce2SbO2", "space_group": "I4/mmm", "share_of_atoms": 0.625, "formation_energy_eV_per_atom": -2.926, "structure_is_from": "the Materials Project"}, {"formula": "ZnSb2", "space_group": "P2_1/c", "share_of_atoms": 0.188, "formation_energy_eV_per_atom": -0.097, "structure_is_by_analogy": true}, {"formula": "Zn", "share_of_atoms": 0.188}], "energy_above_that_mixture_meV_per_atom": -36}, "structure": {"origin_choice": 2, "cell": {"a": 4.191, "c": 9.551}, "sites": [["Ce", "2c", 0.25, 0.25, 0.3809], ["Zn", "2a", 0.75, 0.25, 0], ["Sb", "2c", 0.25, 0.25, 0.8199], ["O", "2b", 0.75, 0.25, 0.5]], "relaxed_in": "r²SCAN", "before_relaxation": {"source": "a calculated one from the Materials Project", "space_group": "P4/nmm", "origin_choice": 2, "cell": {"a": 4.158, "c": 9.603}, "sites": [["Ce", "2c", 0.25, 0.25, 0.3797], ["Zn", "2a", 0.75, 0.25, 0], ["Sb", "2c", 0.25, 0.25, 0.8131], ["O", "2b", 0.75, 0.25, 0.5]]}}, "notes_on_the_results": {"notes": ["The states at the Fermi level are averaged over about 0.1 eV. Its bands overlap so little that this average may be what gives it most of them, so they and the Sommerfeld coefficient are only rough.", "Through its 4 O, Ce shares edges with 4 Ce, and corners with 4 Ce (Ce–O–Ce 123°). That count leaves out Zn and Sb.", "The relaxed crystal is itself among the listed phases, one from the Materials Project, and the Materials Project or the COD lists a sample in its space group.", "The magnetic order is undecided, since the lowest states are too close to rank with confidence.", "A distortion to a lower symmetry strains the crystal by up to 0.4% and shifts atoms by up to 0.03 Å, which is averaged out in the structure that is given. Before that averaging, Ce has 4 O (1 at 2.36, 2 at 2.39 and 1 at 2.40 Å).", "Any gap is under 0.05 eV, as the valence and conduction bands touch or nearly do. They are at most 0.03 eV apart.", "With spin–orbit coupling any gap is at most 0.01 eV.", "Its bands, in r²SCAN, touch or overlap only slightly, and that functional can close a real gap."]}, "run_times": {"relaxation_and_ground_state": ["r²SCAN single point, 7 runs: from 16 s (8 atoms, 256 k-points, light settings) to 2.1 min (8 atoms, 576 k-points, spin-polarised) on 4 vCPUs (AMD EPYC), summing to 5.9 min.", "r²SCAN single point, 8 runs (spin-polarised): from 37 s (16 atoms, 128 k-points, light settings) to 7.4 min (16 atoms, 280 k-points) on 16 vCPUs (AMD EPYC), summing to 28 min.", "r²SCAN relaxation, 3 runs (spin-polarised): from 55 s (8 atoms, 256 k-points, 7 steps) to 31 min (16 atoms, 280 k-points, 4 steps) on 16 vCPUs, summing to 39 min.", "r²SCAN relaxation (16 atoms, 280 k-points, spin-polarised, 4 steps): 16 min on 32 vCPUs (AMD EPYC).", "r²SCAN relaxation, with its SCF unconverged (16 atoms, 280 k-points, spin-polarised): 6.1 min on 16 vCPUs (AMD EPYC).", "r²SCAN single point with band energies, 5 runs (8 atoms, 576 k-points, spin-polarised): from 4.0 min (bands at 5 k-points) to 5.2 min (bands at 9 k-points) on 16 vCPUs (AMD EPYC), summing to 23 min.", "r²SCAN single point with density of states (8 atoms, 120 k-points, 960-point k-mesh for the density of states, spin-polarised): 95 s on 16 vCPUs (AMD EPYC).", "r²SCAN+SOC single point with density of states (8 atoms, 120 k-points, 960-point k-mesh for the density of states): 6.2 min on 16 vCPUs (AMD EPYC).", "r²SCAN+SOC single point with band energies (8 atoms, 120 k-points, bands at 19 k-points): 4.4 min on 16 vCPUs (AMD EPYC).", "Together these used 38 vCPU-hours."]}}